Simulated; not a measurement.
{"formula": "AuIn5Se8", "space_group": "P-42m", "property": "orbital make-up of the electronic states", "method": {"name": "r²SCAN+rVV10, with Löwdin's projections of the states", "program": "our DFT code", "known_error": "In our tests on 61 crystals, our DFT code and VASP agreed within 0.05 eV on a centre and 1 point on a share nine times in ten, but another choice of orbitals often changes a share by 10 to 60% of itself, and typically moves a centre by 0.1 eV, or by 0.3 for an early metal's d and 0.7 for a metal's p."}, "notes": ["Our DFT code projects the states on free atoms' orbitals, made orthogonal by Löwdin's method, and our own script averages over energy, so counts and shares are approximate.", "A shell's centre is the mean energy of the middle 80% of its filled states, over all its element's atoms, and its marks are the means around their 10% and 90% points. Its count includes its share of the bonds, so a formally empty shell has one too.", "Energies are from the valence-band top, and states are counted down to −12 eV, or −17 for In 5s, In 5p and Se 4p. A shell may have gaps between its marks, so its centre is a mean and needn't be a level. Weight in a distant band can pull a mark far out, and the centre too.", "The shares of the highest filled and the lowest empty state are means over any states that are degenerate with them. Those within 0.3 eV can differ, since a flatter band nearby can outweigh that state.", "The rest of the states lies in shells that aren't named, such as most elements' outer s, or in no orbital, as between the atoms. Most metals' empty p shells aren't projected on, so their neighbours' counts and shares take in part of that weight.", "These states are calculated without spin–orbit coupling, which would split Au 5d, In 5p and Se 4p."], "caution": "Some of these results are doubtful; see the notes after them.", "values": {"filled_shells": {"Au 5d": {"electrons_per_atom": 9.7, "centre_eV": -2.79, "lower_mark_eV": -4.1, "upper_mark_eV": -0.6}, "In 5s": {"electrons_per_atom": 1.0, "centre_eV": -6.45, "lower_mark_eV": -12.6, "upper_mark_eV": -3.9}, "In 5p": {"electrons_per_atom": 1.6, "centre_eV": null, "lower_mark_eV": null, "upper_mark_eV": -1.9}, "Se 4p": {"electrons_per_atom": 4.5, "centre_eV": -3.0, "lower_mark_eV": -5.7, "upper_mark_eV": -0.9}}, "shares_within_0.3_eV_of_the_valence_band_top_percent": {"Se 4p": 68, "Au 5d": 24, "In 5p": 3, "In 5s": 1, "the rest": 4}, "shares_within_0.3_eV_of_the_conduction_band_bottom_percent": {"In 5s": 39, "Se 4p": 39, "Au 5d": 2, "In 5p": 2, "the rest": 18}, "shares_of_the_highest_filled_state_percent": {"Se 4p": 72, "Au 5d": 22, "In 5s": 1, "In 5p": 1, "the rest": 3}, "shares_of_the_lowest_empty_state_percent": {"In 5s": 44, "Se 4p": 34, "Au 5d": 1, "the rest": 21}}, "structure": {"cell": {"a": 5.794, "c": 11.662}, "sites": [["Au", "1a", 0, 0, 0], ["In", "1b", 0.5, 0.5, 0.5], ["In", "4m", 0, 0.5, 0.2433], ["Se", "4n", 0.2245, 0.2245, 0.3875], ["Se", "4n", 0.2757, 0.2757, 0.8876]], "relaxed_in": "r²SCAN+rVV10", "starting_structure": "a calculated one, made by putting other elements into a structure from the Materials Project or the Crystallography Open Database and relaxing it with the learned potential PET-OMat"}, "ground_state": {"method": "r²SCAN+rVV10", "program": "our DFT code", "energy_above_hull_meV_per_atom": 26, "magnetic_order": "none"}, "notes_on_the_results": {"notes": ["Part of In 5p lies far down, among the s bands, which pull its lower mark down to −13.3 eV, and can pull its centre too, which comes out at −5.59 eV, so neither is given as a value.", "At the conduction-band bottom the band is so light that few k-points lie near it, so the shares within 0.3 eV of it may be off by 10 points.", "The remaining notes are on the crystal's structure and ground state.", "In r²SCAN+rVV10, a gap as narrow as this crystal's is often half the real one, or less."]}, "run_times": {"this_property": ["Our DFT code, r²SCAN+rVV10 single point with density of states (14 atoms, 75 k-points, 500-point k-mesh for the density of states): 39 s on 16 vCPUs (AMD EPYC)."]}}